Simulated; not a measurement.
{"material": "amorphous Nb₀.₆Sc₀.₄O₂.₁ on GaN", "family": "amorphous insulators on GaN and silicon carbide", "design": {"channel": "GaN", "host": "Nb", "guest": "Sc", "share": 0.4, "nitrogen": 0}, "what": "one periodic stack of amorphous Nb₀.₆Sc₀.₄O₂.₁ and GaN(0001), with two interfaces", "formula": "Ga120Nb20Sc14H18N120O80", "method": "Quenched from the melt with the learned potential PET-MAD, and partly relaxed in r²SCAN with the channel's inner planes held. The barriers use this stack's line-up, HSE06 edges for the channel, and dielectric-dependent PBE0 edges for the vibrating glass. The channel is two mirrored halves, whose backs are capped with hydrogen and face each other across a gap.", "check_against_measurements": {"summary": "Barriers for holes were compared with 18 photoemission values from three groups, mostly of simple oxides on GaN. A change of insulator within one group's values was 0.63 eV off, against 1.03 eV for predicting no change, but among the metal oxides alone it was hardly better than predicting no change. Barriers for electrons failed the same check (1.6 eV off, no better than no change), and oxynitrides, the interface's own dipole and the other properties are unchecked.", "properties": {"barrier for holes": {"bar": "missed, with an error in a change of 0.63 eV, where 0.5 was allowed and predicting no change gives 1.03", "least_change_taken_as_resolved": "0.65 eV"}}, "failed": {"barrier for electrons": "an error in a change of 1.63 eV, against a bar of 0.50 and 1.60 for predicting no change"}}, "known_limit": "Against 12 measured cases on GaN and SiC, ten of this method's conduction edges were within about 0.8 eV, as often high as low. MgO's was about 3 eV too low, and that of an oxide of Al and Ti 1.5 eV too high. So a change in the barrier for electrons between insulators was no better than predicting none.", "caveats": ["By our own rule, a cell is partly crystallised if its cations' strongest Bragg peak is over half a perfect crystal's. Glassy ones have 0.15 to 0.4 of it, and some lie between.", "The hybrid's gaps of these glasses can miss those of real films by about 2 eV either way. Silica's is 9.9 eV against a measured 8.9 (Afanas'ev and Stesmans, 2000), and MgO's barriers on GaN are 2.3 eV for holes and 0.1 for electrons, against a measured 1.2 and 2.8 (Supardan and colleagues, 2019)."], "quench_ps": 13.8, "partly_crystallised": false, "strongest_bragg_peak_of_the_cations": 0.313, "barriers_ev": {"electrons": 1.341, "holes": 0.803}, "r2scan_gap_at_one_k_point_ev": 2.191, "largest_force_left_ev_angstrom": 0.111, "structure_from_learned_potential": {"lattice_angstrom": [[9.567, 5.524, 0.0], [-9.567, 5.524, 0.0], [0.0, 0.0, 49.697]], "sites_fractional": [["Ga", 0.0026, 0.502, 0.5654], ["Ga", 0.1666, 0.837, 0.565], ["Ga", 0.9974, 0.9991, 0.5644], ["Ga", 0.1688, 0.3347, 0.565], ["Ga", 0.3378, 0.6706, 0.5624], ["Ga", 0.3379, 0.1673, 0.5644], ["Ga", 0.5017, 0.5, 0.5646], ["Ga", 0.6701, 0.8368, 0.5635], ["Ga", 0.497, 0.9995, 0.563], ["Ga", 0.6675, 0.3334, 0.5642], ["Ga", 0.8308, 0.6624, 0.5656], ["Ga", 0.8347, 0.1695, 0.5611], ["N", 0.1685, 0.6707, 0.5524], ["N", 0.3301, 0.9991, 0.5505], ["N", 0.1679, 0.1671, 0.5533], ["N", 0.3355, 0.5007, 0.5518], ["N", 0.5028, 0.8348, 0.5506], ["N", 0.5013, 0.3343, 0.5513], ["N", 0.6675, 0.6676, 0.5521], ["N", 0.8352, 0.0017, 0.5501], ["N", 0.6647, 0.1667, 0.5513], ["N", 0.8366, 0.4996, 0.5521], ["N", 0.9977, 0.8313, 0.5524], ["N", 0.0051, 0.3383, 0.5514], ["Ga", 0.1664, 0.6675, 0.5125], ["Ga", 0.3323, 0.9996, 0.5119], ["Ga", 0.1669, 0.1666, 0.5129], ["Ga", 0.3339, 0.4997, 0.5123], ["Ga", 0.5007, 0.8337, 0.5117], ["Ga", 0.5001, 0.3334, 0.5122], ["Ga", 0.667, 0.6667, 0.5125], ["Ga", 0.8336, 0.9996, 0.5115], ["Ga", 0.6659, 0.1669, 0.5119], ["Ga", 0.8341, 0.5002, 0.5126], ["Ga", 0.9995, 0.8327, 0.5127], ["Ga", 0.0016, 0.335, 0.5121], ["N", 0.0, 0.5, 0.4994], ["N", 0.1667, 0.8333, 0.4994], ["N", 0.0, 0.0, 0.4994], ["N", 0.1667, 0.3333, 0.4994], ["N", 0.3333, 0.6667, 0.4994], ["N", 0.3333, 0.1667, 0.4994], ["N", 0.5, 0.5, 0.4994], ["N", 0.6667, 0.8333, 0.4994], ["N", 0.5, 0.0, 0.4994], ["N", 0.6667, 0.3333, 0.4994], ["N", 0.8333, 0.6667, 0.4994], ["N", 0.8333, 0.1667, 0.4994], ["Ga", 0.0, 0.5, 0.46], ["Ga", 0.1667, 0.8333, 0.46], ["Ga", 0.0, 0.0, 0.46], ["Ga", 0.1667, 0.3333, 0.46], ["Ga", 0.3333, 0.6667, 0.46], ["Ga", 0.3333, 0.1667, 0.46], ["Ga", 0.5, 0.5, 0.46], ["Ga", 0.6667, 0.8333, 0.46], ["Ga", 0.5, 0.0, 0.46], ["Ga", 0.6667, 0.3333, 0.46], ["Ga", 0.8333, 0.6667, 0.46], ["Ga", 0.8333, 0.1667, 0.46], ["N", 0.1667, 0.6667, 0.4472], ["N", 0.3333, 1.0, 0.4472], ["N", 0.1667, 0.1667, 0.4472], ["N", 0.3333, 0.5, 0.4472], ["N", 0.5, 0.8333, 0.4472], ["N", 0.5, 0.3333, 0.4472], ["N", 0.6667, 0.6667, 0.4472], ["N", 0.8333, 1.0, 0.4472], ["N", 0.6667, 0.1667, 0.4472], ["N", 0.8333, 0.5, 0.4472], ["N", 0.0, 0.8333, 0.4472], ["N", 1.0, 0.3333, 0.4472], ["Ga", 0.1667, 0.6667, 0.4078], ["Ga", 0.3333, 1.0, 0.4078], ["Ga", 0.1667, 0.1667, 0.4078], ["Ga", 0.3333, 0.5, 0.4078], ["Ga", 0.5, 0.8333, 0.4078], ["Ga", 0.5, 0.3333, 0.4078], ["Ga", 0.6667, 0.6667, 0.4078], ["Ga", 0.8333, 1.0, 0.4078], ["Ga", 0.6667, 0.1667, 0.4078], ["Ga", 0.8333, 0.5, 0.4078], ["Ga", 0.0, 0.8333, 0.4078], ["Ga", 1.0, 0.3333, 0.4078], ["N", 0.0, 0.5, 0.3949], ["N", 0.1667, 0.8333, 0.3949], ["N", 0.0, 0.0, 0.3949], ["N", 0.1667, 0.3333, 0.3949], ["N", 0.3333, 0.6667, 0.3949], ["N", 0.3333, 0.1667, 0.3949], ["N", 0.5, 0.5, 0.3949], ["N", 0.6667, 0.8333, 0.3949], ["N", 0.5, 0.0, 0.3949], ["N", 0.6667, 0.3333, 0.3949], ["N", 0.8333, 0.6667, 0.3949], ["N", 0.8333, 0.1667, 0.3949], ["Ga", 0.0, 0.5, 0.3555], ["Ga", 0.1667, 0.8333, 0.3555], ["Ga", 0.0, 0.0, 0.3555], ["Ga", 0.1667, 0.3333, 0.3555], ["Ga", 0.3333, 0.6667, 0.3555], ["Ga", 0.3333, 0.1667, 0.3555], ["Ga", 0.5, 0.5, 0.3555], ["Ga", 0.6667, 0.8333, 0.3555], ["Ga", 0.5, 0.0, 0.3555], ["Ga", 0.6667, 0.3333, 0.3555], ["Ga", 0.8333, 0.6667, 0.3555], ["Ga", 0.8333, 0.1667, 0.3555], ["N", 0.1667, 0.6667, 0.3426], ["N", 0.3333, 1.0, 0.3426], ["N", 0.1667, 0.1667, 0.3426], ["N", 0.3333, 0.5, 0.3426], ["N", 0.5, 0.8333, 0.3426], ["N", 0.5, 0.3333, 0.3426], ["N", 0.6667, 0.6667, 0.3426], ["N", 0.8333, 1.0, 0.3426], ["N", 0.6667, 0.1667, 0.3426], ["N", 0.8333, 0.5, 0.3426], ["N", 0.0, 0.8333, 0.3426], ["N", 1.0, 0.3333, 0.3426], ["H", 0.3333, 1.0, 0.3221], ["H", 0.1667, 0.1667, 0.3221], ["H", 0.3333, 0.5, 0.3221], ["H", 0.5, 0.8333, 0.3221], ["H", 0.6667, 0.6667, 0.3221], ["H", 0.6667, 0.1667, 0.3221], ["H", 0.8333, 0.5, 0.3221], ["H", 0.0, 0.8333, 0.3221], ["H", 1.0, 0.3333, 0.3221], ["Ga", 0.0029, 0.5026, 0.9993], ["Ga", 0.1678, 0.8361, 1.0], ["Ga", 0.0022, 0.0026, 0.9998], ["Ga", 0.1689, 0.3348, 0.0005], ["Ga", 0.3362, 0.6702, 0.9996], ["Ga", 0.335, 0.1686, 0.0002], ["Ga", 0.503, 0.5016, 0.0003], ["Ga", 0.6687, 0.8319, 0.9985], ["Ga", 0.5, 0.0002, 0.0004], ["Ga", 0.6687, 0.3328, 0.0005], ["Ga", 0.8342, 0.6653, 0.9997], ["Ga", 0.8346, 0.1659, 0.0012], ["N", 0.1692, 0.6701, 0.0126], ["N", 0.3335, 0.0014, 0.0132], ["N", 0.1684, 0.1685, 0.0132], ["N", 0.3352, 0.5025, 0.0126], ["N", 0.5023, 0.8349, 0.0126], ["N", 0.5019, 0.3338, 0.0131], ["N", 0.6692, 0.6662, 0.0131], ["N", 0.8345, 0.9987, 0.0127], ["N", 0.6681, 0.1659, 0.0129], ["N", 0.8356, 0.4985, 0.0129], ["N", 0.0001, 0.8347, 0.0123], ["N", 0.0017, 0.3355, 0.0128], ["Ga", 0.1672, 0.6672, 0.052], ["Ga", 0.3332, 0.0001, 0.0523], ["Ga", 0.1669, 0.1668, 0.0523], ["Ga", 0.3338, 0.5006, 0.052], ["Ga", 0.5006, 0.8334, 0.0519], ["Ga", 0.5002, 0.3335, 0.0522], ["Ga", 0.6672, 0.6668, 0.052], ["Ga", 0.8332, 0.999, 0.052], ["Ga", 0.6667, 0.1665, 0.0523], ["Ga", 0.8339, 0.4999, 0.0521], ["Ga", 0.9999, 0.8335, 0.0519], ["Ga", 0.0005, 0.3341, 0.0521], ["N", 0.0, 0.5, 0.0651], ["N", 0.1667, 0.8333, 0.0651], ["N", 0.0, 0.0, 0.0651], ["N", 0.1667, 0.3333, 0.0651], ["N", 0.3333, 0.6667, 0.0651], ["N", 0.3333, 0.1667, 0.0651], ["N", 0.5, 0.5, 0.0651], ["N", 0.6667, 0.8333, 0.0651], ["N", 0.5, 0.0, 0.0651], ["N", 0.6667, 0.3333, 0.0651], ["N", 0.8333, 0.6667, 0.0651], ["N", 0.8333, 0.1667, 0.0651], ["Ga", 0.0, 0.5, 0.1045], ["Ga", 0.1667, 0.8333, 0.1045], ["Ga", 0.0, 0.0, 0.1045], ["Ga", 0.1667, 0.3333, 0.1045], ["Ga", 0.3333, 0.6667, 0.1045], ["Ga", 0.3333, 0.1667, 0.1045], ["Ga", 0.5, 0.5, 0.1045], ["Ga", 0.6667, 0.8333, 0.1045], ["Ga", 0.5, 0.0, 0.1045], ["Ga", 0.6667, 0.3333, 0.1045], ["Ga", 0.8333, 0.6667, 0.1045], ["Ga", 0.8333, 0.1667, 0.1045], ["N", 0.1667, 0.6667, 0.1174], ["N", 0.3333, 1.0, 0.1174], ["N", 0.1667, 0.1667, 0.1174], ["N", 0.3333, 0.5, 0.1174], ["N", 0.5, 0.8333, 0.1174], ["N", 0.5, 0.3333, 0.1174], ["N", 0.6667, 0.6667, 0.1174], ["N", 0.8333, 1.0, 0.1174], ["N", 0.6667, 0.1667, 0.1174], ["N", 0.8333, 0.5, 0.1174], ["N", 0.0, 0.8333, 0.1174], ["N", 1.0, 0.3333, 0.1174], ["Ga", 0.1667, 0.6667, 0.1568], ["Ga", 0.3333, 1.0, 0.1568], ["Ga", 0.1667, 0.1667, 0.1568], ["Ga", 0.3333, 0.5, 0.1568], ["Ga", 0.5, 0.8333, 0.1568], ["Ga", 0.5, 0.3333, 0.1568], ["Ga", 0.6667, 0.6667, 0.1568], ["Ga", 0.8333, 1.0, 0.1568], ["Ga", 0.6667, 0.1667, 0.1568], ["Ga", 0.8333, 0.5, 0.1568], ["Ga", 0.0, 0.8333, 0.1568], ["Ga", 1.0, 0.3333, 0.1568], ["N", 0.0, 0.5, 0.1697], ["N", 0.1667, 0.8333, 0.1697], ["N", 0.0, 0.0, 0.1697], ["N", 0.1667, 0.3333, 0.1697], ["N", 0.3333, 0.6667, 0.1697], ["N", 0.3333, 0.1667, 0.1697], ["N", 0.5, 0.5, 0.1697], ["N", 0.6667, 0.8333, 0.1697], ["N", 0.5, 0.0, 0.1697], ["N", 0.6667, 0.3333, 0.1697], ["N", 0.8333, 0.6667, 0.1697], ["N", 0.8333, 0.1667, 0.1697], ["Ga", 0.0, 0.5, 0.209], ["Ga", 0.1667, 0.8333, 0.209], ["Ga", 0.0, 0.0, 0.209], ["Ga", 0.1667, 0.3333, 0.209], ["Ga", 0.3333, 0.6667, 0.209], ["Ga", 0.3333, 0.1667, 0.209], ["Ga", 0.5, 0.5, 0.209], ["Ga", 0.6667, 0.8333, 0.209], ["Ga", 0.5, 0.0, 0.209], ["Ga", 0.6667, 0.3333, 0.209], ["Ga", 0.8333, 0.6667, 0.209], ["Ga", 0.8333, 0.1667, 0.209], ["N", 0.1667, 0.6667, 0.2219], ["N", 0.3333, 1.0, 0.2219], ["N", 0.1667, 0.1667, 0.2219], ["N", 0.3333, 0.5, 0.2219], ["N", 0.5, 0.8333, 0.2219], ["N", 0.5, 0.3333, 0.2219], ["N", 0.6667, 0.6667, 0.2219], ["N", 0.8333, 1.0, 0.2219], ["N", 0.6667, 0.1667, 0.2219], ["N", 0.8333, 0.5, 0.2219], ["N", 0.0, 0.8333, 0.2219], ["N", 1.0, 0.3333, 0.2219], ["H", 0.3333, 1.0, 0.2424], ["H", 0.1667, 0.1667, 0.2424], ["H", 0.3333, 0.5, 0.2424], ["H", 0.5, 0.8333, 0.2424], ["H", 0.6667, 0.6667, 0.2424], ["H", 0.6667, 0.1667, 0.2424], ["H", 0.8333, 0.5, 0.2424], ["H", 0.0, 0.8333, 0.2424], ["H", 1.0, 0.3333, 0.2424], ["O", 0.0329, 0.3462, 0.9219], ["Sc", 0.7896, 0.0384, 0.8301], ["Nb", 0.1929, 0.5176, 0.6189], ["O", 0.174, 0.168, 0.9194], ["Sc", 0.6799, 0.5962, 0.7279], ["O", 0.5037, 0.3118, 0.9221], ["O", 0.6583, 0.3197, 0.9629], ["O", 0.6906, 0.6267, 0.6478], ["O", 0.0883, 0.1352, 0.6952], ["O", 0.9049, 0.0805, 0.9099], ["O", 0.619, 0.5964, 0.8557], ["O", 0.7598, 0.427, 0.6567], ["O", 0.0093, 0.5528, 0.6962], ["O", 0.8569, 0.1607, 0.9641], ["O", 0.5188, 0.4889, 0.6018], ["O", 0.7231, 0.0744, 0.8627], ["Sc", 0.0691, 0.1227, 0.8807], ["O", 0.0146, 0.8633, 0.807], ["Nb", 0.8623, 0.8529, 0.783], ["O", 0.8236, 0.58, 0.9114], ["O", 0.7382, 0.9414, 0.6914], ["O", 0.6833, 0.0063, 0.6427], ["O", 0.7103, 0.4502, 0.707], ["Sc", 0.6912, 0.9942, 0.8973], ["Nb", 0.8372, 0.0373, 0.6205], ["O", 0.4672, 0.628, 0.7859], ["O", 0.5024, 0.8374, 0.9165], ["Nb", 0.3796, 0.6146, 0.688], ["Nb", 0.5547, 0.6613, 0.8232], ["O", 0.5135, 0.4689, 0.7497], ["O", 0.3644, 0.1514, 0.6006], ["Nb", 0.5324, 0.1705, 0.9381], ["O", 0.4222, 0.236, 0.6988], ["O", 0.8006, 0.7499, 0.7516], ["Sc", 0.9907, 0.675, 0.9363], ["O", 0.5583, 0.6344, 0.7005], ["Nb", 0.7127, 0.7607, 0.6728], ["O", 0.4079, 0.9286, 0.6479], ["Sc", 0.5202, 0.6873, 0.9377], ["O", 0.4975, 0.329, 0.6506], ["Nb", 0.0601, 0.2113, 0.775], ["O", 0.3308, 0.171, 0.9629], ["O", 0.1624, 0.8501, 0.9621], ["O", 0.1714, 0.6686, 0.9199], ["Nb", 0.9198, 0.1041, 0.6808], ["O", 0.3668, 0.5285, 0.8348], ["Sc", 0.1241, 0.3368, 0.7179], ["O", 0.962, 0.9783, 0.6014], ["Sc", 0.3504, 0.3464, 0.9386], ["O", 0.6737, 0.3511, 0.6011], ["O", 0.9741, 0.1738, 0.6453], ["Sc", 0.5466, 0.9447, 0.6783], ["O", 0.3899, 0.7773, 0.6986], ["O", 0.9227, 0.9904, 0.8495], ["O", 0.6586, 0.8098, 0.9629], ["O", 0.601, 0.8353, 0.8318], ["Nb", 0.5971, 0.3011, 0.6835], ["O", 0.34, 0.0167, 0.9222], ["O", 0.9798, 0.2674, 0.7501], ["O", 0.786, 0.9616, 0.7911], ["Sc", 0.3563, 0.8444, 0.9368], ["Nb", 0.0082, 0.8833, 0.8442], ["O", 0.839, 0.6395, 0.9634], ["Nb", 0.3156, 0.0006, 0.6237], ["O", 0.8197, 0.6454, 0.6027], ["O", 0.999, 0.7156, 0.6531], ["O", 0.3027, 0.5447, 0.7288], ["O", 0.0974, 0.5066, 0.8323], ["Nb", 0.366, 0.487, 0.7602], ["O", 0.5255, 0.744, 0.6593], ["Sc", 0.9556, 0.8088, 0.6242], ["O", 0.1335, 0.2934, 0.8627], ["Nb", 0.732, 0.6663, 0.8858], ["O", 0.1907, 0.3661, 0.6028], ["O", 0.865, 0.9004, 0.6504], ["O", 0.2489, 0.5723, 0.6542], ["O", 0.4841, 0.0084, 0.9634], ["O", 0.8503, 0.1723, 0.5977], ["Nb", 0.1675, 0.5148, 0.9368], ["O", 0.3363, 0.6761, 0.9617], ["O", 0.3458, 0.6684, 0.6009], ["O", 0.2358, 0.0583, 0.6496], ["Nb", 0.8927, 0.5853, 0.6792], ["O", 0.7293, 0.7004, 0.806], ["Nb", 0.9919, 0.1742, 0.9413], ["O", 0.9327, 0.2543, 0.6962], ["O", 0.6734, 0.8684, 0.6002], ["O", 0.8247, 0.7152, 0.6957], ["O", 0.6134, 0.1457, 0.6864], ["O", 0.9071, 0.723, 0.8638], ["Sc", 0.6735, 0.4982, 0.9402], ["O", 0.2317, 0.3838, 0.7912], ["O", 0.7426, 0.8316, 0.8912], ["O", 0.0301, 0.0344, 0.9621], ["Sc", 0.507, 0.8501, 0.622], ["O", 0.2218, 0.2924, 0.7469], ["O", 0.643, 0.1404, 0.9165], ["Sc", 0.2823, 0.2281, 0.6746], ["O", 0.2747, 0.4041, 0.6857], ["O", 0.169, 0.3352, 0.9626], ["Nb", 0.1683, 0.4001, 0.8305], ["O", 0.5024, 0.4946, 0.9631], ["O", 0.1563, 0.8601, 0.6037], ["Nb", 0.1734, 0.0048, 0.9378], ["O", 0.043, 0.5194, 0.6029], ["O", 0.0261, 0.0324, 0.7679], ["O", 0.3233, 0.5053, 0.9236], ["O", 0.4586, 0.9677, 0.5988], ["O", 0.995, 0.2178, 0.8113], ["O", 0.5957, 0.5863, 0.9149], ["Nb", 0.634, 0.4578, 0.624], ["O", 0.0318, 0.5255, 0.9624], ["O", 0.0401, 0.8653, 0.918], ["O", 0.1579, 0.0135, 0.8636]]}, "structure_after_r2scan": {"lattice_angstrom": [[9.567, 5.524, 0.0], [-9.567, 5.524, 0.0], [0.0, 0.0, 49.697]], "sites_fractional": [["Ga", 0.0013, 0.5007, 0.5656], ["Ga", 0.1655, 0.8351, 0.565], ["Ga", 0.9961, 0.9973, 0.5648], ["Ga", 0.1677, 0.3333, 0.5652], ["Ga", 0.3363, 0.6686, 0.563], ["Ga", 0.3372, 0.1657, 0.5648], ["Ga", 0.5005, 0.4979, 0.5649], ["Ga", 0.6684, 0.8351, 0.5639], ["Ga", 0.496, 0.9979, 0.5636], ["Ga", 0.6671, 0.3326, 0.5646], ["Ga", 0.8297, 0.6617, 0.5663], ["Ga", 0.8338, 0.168, 0.5617], ["N", 0.1677, 0.6691, 0.5524], ["N", 0.3296, 0.9977, 0.5507], ["N", 0.167, 0.1657, 0.5533], ["N", 0.3346, 0.4994, 0.5519], ["N", 0.5011, 0.8332, 0.5509], ["N", 0.5006, 0.3326, 0.5514], ["N", 0.6661, 0.6661, 0.5523], ["N", 0.8339, 0.0003, 0.5503], ["N", 0.664, 0.1654, 0.5516], ["N", 0.8357, 0.4991, 0.5522], ["N", 0.997, 0.8304, 0.5524], ["N", 0.0036, 0.3365, 0.5516], ["Ga", 0.1665, 0.6674, 0.5127], ["Ga", 0.3324, 0.9995, 0.5121], ["Ga", 0.1667, 0.1665, 0.513], ["Ga", 0.3339, 0.4997, 0.5125], ["Ga", 0.5005, 0.8335, 0.512], ["Ga", 0.5001, 0.3332, 0.5124], ["Ga", 0.6669, 0.6666, 0.5128], ["Ga", 0.8335, 0.9995, 0.5118], ["Ga", 0.6657, 0.1667, 0.5122], ["Ga", 0.834, 0.5003, 0.5128], ["Ga", 0.9993, 0.8326, 0.5129], ["Ga", 0.0013, 0.3347, 0.5123], ["N", 0.0, 0.5, 0.4994], ["N", 0.1667, 0.8333, 0.4994], ["N", 0.0, 0.0, 0.4994], ["N", 0.1667, 0.3333, 0.4994], ["N", 0.3333, 0.6667, 0.4994], ["N", 0.3333, 0.1667, 0.4994], ["N", 0.5, 0.5, 0.4994], ["N", 0.6667, 0.8333, 0.4994], ["N", 0.5, 0.0, 0.4994], ["N", 0.6667, 0.3333, 0.4994], ["N", 0.8333, 0.6667, 0.4994], ["N", 0.8333, 0.1667, 0.4994], ["Ga", 0.0, 0.5, 0.46], ["Ga", 0.1667, 0.8333, 0.46], ["Ga", 0.0, 0.0, 0.46], ["Ga", 0.1667, 0.3333, 0.46], ["Ga", 0.3333, 0.6667, 0.46], ["Ga", 0.3333, 0.1667, 0.46], ["Ga", 0.5, 0.5, 0.46], ["Ga", 0.6667, 0.8333, 0.46], ["Ga", 0.5, 0.0, 0.46], ["Ga", 0.6667, 0.3333, 0.46], ["Ga", 0.8333, 0.6667, 0.46], ["Ga", 0.8333, 0.1667, 0.46], ["N", 0.1667, 0.6667, 0.4472], ["N", 0.3333, 1.0, 0.4472], ["N", 0.1667, 0.1667, 0.4472], ["N", 0.3333, 0.5, 0.4472], ["N", 0.5, 0.8333, 0.4472], ["N", 0.5, 0.3333, 0.4472], ["N", 0.6667, 0.6667, 0.4472], ["N", 0.8333, 1.0, 0.4472], ["N", 0.6667, 0.1667, 0.4472], ["N", 0.8333, 0.5, 0.4472], ["N", 0.0, 0.8333, 0.4472], ["N", 1.0, 0.3333, 0.4472], ["Ga", 0.1667, 0.6667, 0.4078], ["Ga", 0.3333, 1.0, 0.4078], ["Ga", 0.1667, 0.1667, 0.4078], ["Ga", 0.3333, 0.5, 0.4078], ["Ga", 0.5, 0.8333, 0.4078], ["Ga", 0.5, 0.3333, 0.4078], ["Ga", 0.6667, 0.6667, 0.4078], ["Ga", 0.8333, 1.0, 0.4078], ["Ga", 0.6667, 0.1667, 0.4078], ["Ga", 0.8333, 0.5, 0.4078], ["Ga", 0.0, 0.8333, 0.4078], ["Ga", 1.0, 0.3333, 0.4078], ["N", 0.0, 0.5, 0.3949], ["N", 0.1667, 0.8333, 0.3949], ["N", 0.0, 0.0, 0.3949], ["N", 0.1667, 0.3333, 0.3949], ["N", 0.3333, 0.6667, 0.3949], ["N", 0.3333, 0.1667, 0.3949], ["N", 0.5, 0.5, 0.3949], ["N", 0.6667, 0.8333, 0.3949], ["N", 0.5, 0.0, 0.3949], ["N", 0.6667, 0.3333, 0.3949], ["N", 0.8333, 0.6667, 0.3949], ["N", 0.8333, 0.1667, 0.3949], ["Ga", 0.0, 0.5, 0.3555], ["Ga", 0.1667, 0.8333, 0.3555], ["Ga", 0.0, 0.0, 0.3555], ["Ga", 0.1667, 0.3333, 0.3555], ["Ga", 0.3333, 0.6667, 0.3555], ["Ga", 0.3333, 0.1667, 0.3555], ["Ga", 0.5, 0.5, 0.3555], ["Ga", 0.6667, 0.8333, 0.3555], ["Ga", 0.5, 0.0, 0.3555], ["Ga", 0.6667, 0.3333, 0.3555], ["Ga", 0.8333, 0.6667, 0.3555], ["Ga", 0.8333, 0.1667, 0.3555], ["N", 0.1667, 0.6667, 0.3426], ["N", 0.3333, 1.0, 0.3426], ["N", 0.1667, 0.1667, 0.3426], ["N", 0.3333, 0.5, 0.3426], ["N", 0.5, 0.8333, 0.3426], ["N", 0.5, 0.3333, 0.3426], ["N", 0.6667, 0.6667, 0.3426], ["N", 0.8333, 1.0, 0.3426], ["N", 0.6667, 0.1667, 0.3426], ["N", 0.8333, 0.5, 0.3426], ["N", 0.0, 0.8333, 0.3426], ["N", 1.0, 0.3333, 0.3426], ["H", 0.3333, 1.0, 0.3221], ["H", 0.1667, 0.1667, 0.3221], ["H", 0.3333, 0.5, 0.3221], ["H", 0.5, 0.8333, 0.3221], ["H", 0.6667, 0.6667, 0.3221], ["H", 0.6667, 0.1667, 0.3221], ["H", 0.8333, 0.5, 0.3221], ["H", 0.0, 0.8333, 0.3221], ["H", 1.0, 0.3333, 0.3221], ["Ga", 0.0008, 0.5021, 0.9996], ["Ga", 0.166, 0.8359, 0.0001], ["Ga", 0.0005, 0.0024, 0.0], ["Ga", 0.1669, 0.3344, 0.0003], ["Ga", 0.3342, 0.67, 0.9995], ["Ga", 0.3331, 0.1686, 0.0002], ["Ga", 0.5006, 0.501, 0.0003], ["Ga", 0.6663, 0.831, 0.9984], ["Ga", 0.4981, 0.9998, 0.0002], ["Ga", 0.6667, 0.332, 0.0005], ["Ga", 0.8321, 0.6646, 0.0], ["Ga", 0.8332, 0.1653, 0.0013], ["N", 0.1675, 0.67, 0.0127], ["N", 0.332, 0.0015, 0.0131], ["N", 0.1669, 0.1687, 0.0133], ["N", 0.3331, 0.5024, 0.0125], ["N", 0.5005, 0.8347, 0.0125], ["N", 0.5004, 0.3335, 0.0131], ["N", 0.6671, 0.6655, 0.0131], ["N", 0.8327, 0.9979, 0.0128], ["N", 0.6665, 0.1653, 0.0128], ["N", 0.8337, 0.4977, 0.013], ["N", 0.9985, 0.8344, 0.0124], ["N", 0.0002, 0.335, 0.0128], ["Ga", 0.1671, 0.6673, 0.0519], ["Ga", 0.3331, 0.0002, 0.0522], ["Ga", 0.1668, 0.167, 0.0523], ["Ga", 0.3335, 0.5006, 0.0519], ["Ga", 0.5003, 0.8334, 0.0518], ["Ga", 0.5, 0.3335, 0.0522], ["Ga", 0.6669, 0.6668, 0.052], ["Ga", 0.8329, 0.9988, 0.052], ["Ga", 0.6664, 0.1664, 0.0522], ["Ga", 0.8336, 0.4997, 0.0521], ["Ga", 0.9996, 0.8335, 0.0519], ["Ga", 0.0003, 0.334, 0.0521], ["N", 0.0, 0.5, 0.0651], ["N", 0.1667, 0.8333, 0.0651], ["N", 0.0, 0.0, 0.0651], ["N", 0.1667, 0.3333, 0.0651], ["N", 0.3333, 0.6667, 0.0651], ["N", 0.3333, 0.1667, 0.0651], ["N", 0.5, 0.5, 0.0651], ["N", 0.6667, 0.8333, 0.0651], ["N", 0.5, 0.0, 0.0651], ["N", 0.6667, 0.3333, 0.0651], ["N", 0.8333, 0.6667, 0.0651], ["N", 0.8333, 0.1667, 0.0651], ["Ga", 0.0, 0.5, 0.1045], ["Ga", 0.1667, 0.8333, 0.1045], ["Ga", 0.0, 0.0, 0.1045], ["Ga", 0.1667, 0.3333, 0.1045], ["Ga", 0.3333, 0.6667, 0.1045], ["Ga", 0.3333, 0.1667, 0.1045], ["Ga", 0.5, 0.5, 0.1045], ["Ga", 0.6667, 0.8333, 0.1045], ["Ga", 0.5, 0.0, 0.1045], ["Ga", 0.6667, 0.3333, 0.1045], ["Ga", 0.8333, 0.6667, 0.1045], ["Ga", 0.8333, 0.1667, 0.1045], ["N", 0.1667, 0.6667, 0.1174], ["N", 0.3333, 1.0, 0.1174], ["N", 0.1667, 0.1667, 0.1174], ["N", 0.3333, 0.5, 0.1174], ["N", 0.5, 0.8333, 0.1174], ["N", 0.5, 0.3333, 0.1174], ["N", 0.6667, 0.6667, 0.1174], ["N", 0.8333, 1.0, 0.1174], ["N", 0.6667, 0.1667, 0.1174], ["N", 0.8333, 0.5, 0.1174], ["N", 0.0, 0.8333, 0.1174], ["N", 1.0, 0.3333, 0.1174], ["Ga", 0.1667, 0.6667, 0.1568], ["Ga", 0.3333, 1.0, 0.1568], ["Ga", 0.1667, 0.1667, 0.1568], ["Ga", 0.3333, 0.5, 0.1568], ["Ga", 0.5, 0.8333, 0.1568], ["Ga", 0.5, 0.3333, 0.1568], ["Ga", 0.6667, 0.6667, 0.1568], ["Ga", 0.8333, 1.0, 0.1568], ["Ga", 0.6667, 0.1667, 0.1568], ["Ga", 0.8333, 0.5, 0.1568], ["Ga", 0.0, 0.8333, 0.1568], ["Ga", 1.0, 0.3333, 0.1568], ["N", 0.0, 0.5, 0.1697], ["N", 0.1667, 0.8333, 0.1697], ["N", 0.0, 0.0, 0.1697], ["N", 0.1667, 0.3333, 0.1697], ["N", 0.3333, 0.6667, 0.1697], ["N", 0.3333, 0.1667, 0.1697], ["N", 0.5, 0.5, 0.1697], ["N", 0.6667, 0.8333, 0.1697], ["N", 0.5, 0.0, 0.1697], ["N", 0.6667, 0.3333, 0.1697], ["N", 0.8333, 0.6667, 0.1697], ["N", 0.8333, 0.1667, 0.1697], ["Ga", 0.0, 0.5, 0.209], ["Ga", 0.1667, 0.8333, 0.209], ["Ga", 0.0, 0.0, 0.209], ["Ga", 0.1667, 0.3333, 0.209], ["Ga", 0.3333, 0.6667, 0.209], ["Ga", 0.3333, 0.1667, 0.209], ["Ga", 0.5, 0.5, 0.209], ["Ga", 0.6667, 0.8333, 0.209], ["Ga", 0.5, 0.0, 0.209], ["Ga", 0.6667, 0.3333, 0.209], ["Ga", 0.8333, 0.6667, 0.209], ["Ga", 0.8333, 0.1667, 0.209], ["N", 0.1667, 0.6667, 0.2219], ["N", 0.3333, 1.0, 0.2219], ["N", 0.1667, 0.1667, 0.2219], ["N", 0.3333, 0.5, 0.2219], ["N", 0.5, 0.8333, 0.2219], ["N", 0.5, 0.3333, 0.2219], ["N", 0.6667, 0.6667, 0.2219], ["N", 0.8333, 1.0, 0.2219], ["N", 0.6667, 0.1667, 0.2219], ["N", 0.8333, 0.5, 0.2219], ["N", 0.0, 0.8333, 0.2219], ["N", 1.0, 0.3333, 0.2219], ["H", 0.3333, 1.0, 0.2424], ["H", 0.1667, 0.1667, 0.2424], ["H", 0.3333, 0.5, 0.2424], ["H", 0.5, 0.8333, 0.2424], ["H", 0.6667, 0.6667, 0.2424], ["H", 0.6667, 0.1667, 0.2424], ["H", 0.8333, 0.5, 0.2424], ["H", 0.0, 0.8333, 0.2424], ["H", 1.0, 0.3333, 0.2424], ["O", 0.0251, 0.3438, 0.922], ["Sc", 0.7887, 0.0297, 0.8295], ["Nb", 0.1873, 0.5126, 0.6193], ["O", 0.1686, 0.1657, 0.9194], ["Sc", 0.6668, 0.5802, 0.7285], ["O", 0.4982, 0.3086, 0.9222], ["O", 0.6525, 0.3167, 0.9631], ["O", 0.6721, 0.6071, 0.6484], ["O", 0.0701, 0.1132, 0.696], ["O", 0.8991, 0.0758, 0.9102], ["O", 0.6093, 0.6014, 0.8551], ["O", 0.7432, 0.4107, 0.6569], ["O", 0.9902, 0.5405, 0.6971], ["O", 0.8534, 0.1588, 0.9642], ["O", 0.5114, 0.4799, 0.6018], ["O", 0.7262, 0.0653, 0.8624], ["Sc", 0.0586, 0.1045, 0.8808], ["O", 0.006, 0.8311, 0.8078], ["Nb", 0.8717, 0.8408, 0.7825], ["O", 0.8144, 0.578, 0.9123], ["O", 0.7224, 0.9231, 0.6924], ["O", 0.6802, 0.9978, 0.644], ["O", 0.6933, 0.4346, 0.7072], ["Sc", 0.6855, 0.9908, 0.8975], ["Nb", 0.8327, 0.0303, 0.6208], ["O", 0.4513, 0.6055, 0.7853], ["O", 0.4961, 0.8358, 0.9165], ["Nb", 0.3637, 0.595, 0.6891], ["Nb", 0.5435, 0.6578, 0.8221], ["O", 0.4986, 0.4491, 0.7494], ["O", 0.3589, 0.1462, 0.6009], ["Nb", 0.5272, 0.1676, 0.9379], ["O", 0.4055, 0.2216, 0.6981], ["O", 0.8026, 0.7319, 0.7518], ["Sc", 0.9836, 0.6743, 0.9363], ["O", 0.5427, 0.617, 0.7007], ["Nb", 0.6967, 0.7467, 0.6725], ["O", 0.4013, 0.9206, 0.6482], ["Sc", 0.5146, 0.6865, 0.9375], ["O", 0.4815, 0.3077, 0.6499], ["Nb", 0.0385, 0.1753, 0.7771], ["O", 0.3263, 0.1703, 0.9629], ["O", 0.1584, 0.8495, 0.9624], ["O", 0.1641, 0.6676, 0.9202], ["Nb", 0.9038, 0.086, 0.6812], ["O", 0.3565, 0.5245, 0.8341], ["Sc", 0.1072, 0.3095, 0.7193], ["O", 0.9584, 0.9741, 0.6016], ["Sc", 0.3455, 0.3462, 0.9377], ["O", 0.6714, 0.3462, 0.6014], ["O", 0.9705, 0.1589, 0.646], ["Sc", 0.5324, 0.9288, 0.6797], ["O", 0.3763, 0.7589, 0.6997], ["O", 0.9128, 0.9689, 0.849], ["O", 0.653, 0.8076, 0.9628], ["O", 0.5896, 0.835, 0.8274], ["Nb", 0.5816, 0.2851, 0.6836], ["O", 0.3345, 0.0148, 0.9225], ["O", 0.9604, 0.2268, 0.7507], ["O", 0.8212, 0.9777, 0.788], ["Sc", 0.3489, 0.8423, 0.9366], ["Nb", 0.0002, 0.8629, 0.8448], ["O", 0.8332, 0.6371, 0.9638], ["Nb", 0.3116, 0.9944, 0.6237], ["O", 0.8195, 0.6475, 0.603], ["O", 0.9847, 0.7023, 0.6537], ["O", 0.2837, 0.5197, 0.7292], ["O", 0.0801, 0.4826, 0.8343], ["Nb", 0.3474, 0.4602, 0.7606], ["O", 0.5133, 0.7329, 0.6598], ["Sc", 0.9572, 0.8061, 0.6248], ["O", 0.1332, 0.2768, 0.8631], ["Nb", 0.7182, 0.6592, 0.8862], ["O", 0.1868, 0.3628, 0.6027], ["O", 0.8513, 0.8841, 0.6505], ["O", 0.2396, 0.5611, 0.6547], ["O", 0.4796, 0.0067, 0.9634], ["O", 0.8456, 0.1662, 0.5982], ["Nb", 0.1601, 0.5127, 0.9368], ["O", 0.3312, 0.6752, 0.9617], ["O", 0.3419, 0.6642, 0.6015], ["O", 0.2176, 0.0394, 0.6487], ["Nb", 0.875, 0.5719, 0.6795], ["O", 0.7244, 0.7075, 0.8057], ["Nb", 0.9878, 0.1732, 0.9412], ["O", 0.9164, 0.2352, 0.6966], ["O", 0.6683, 0.8631, 0.6006], ["O", 0.808, 0.7016, 0.6958], ["O", 0.5981, 0.1304, 0.6875], ["O", 0.8935, 0.7087, 0.8655], ["Sc", 0.6664, 0.4943, 0.9409], ["O", 0.2116, 0.3571, 0.7916], ["O", 0.7334, 0.8251, 0.8926], ["O", 0.0269, 0.0335, 0.9625], ["Sc", 0.5032, 0.8446, 0.6228], ["O", 0.2061, 0.2676, 0.7475], ["O", 0.6381, 0.1383, 0.9161], ["Sc", 0.2622, 0.2092, 0.6744], ["O", 0.258, 0.3845, 0.6859], ["O", 0.1646, 0.3346, 0.9625], ["Nb", 0.1596, 0.3845, 0.8312], ["O", 0.4956, 0.492, 0.9631], ["O", 0.1545, 0.8531, 0.6035], ["Nb", 0.1683, 0.0044, 0.9384], ["O", 0.0395, 0.5169, 0.6029], ["O", 0.0485, 0.0138, 0.7703], ["O", 0.3164, 0.5049, 0.9236], ["O", 0.4573, 0.9642, 0.5993], ["O", 0.9857, 0.2025, 0.8137], ["O", 0.5821, 0.5756, 0.9148], ["Nb", 0.6197, 0.4421, 0.6248], ["O", 0.0269, 0.5229, 0.9627], ["O", 0.0337, 0.8649, 0.9186], ["O", 0.1474, 0.994, 0.8644]]}, "definitions": "The barrier for holes is the channel's valence edge less the insulator's, and that for electrons is the insulator's conduction edge less the channel's. By our own rule, the glass's valence edge passes over one filled level for every 20 anions, which in oxides usually puts it 0.2 to 0.7 eV under the highest, and with nitrogen can put it further. Its conduction edge passes over up to as many empty levels that are spread over fewer than ten atoms.", "run_times": ["r²SCAN and HSE06 on the channel's crystal (4 atoms): 11 s on 16 vCPUs (Intel Xeon).", "melt, quench and vibrations of the glass with PET-MAD, 6 runs (99 atoms): 2,027 to 2,210 s each on 4 vCPUs (AMD EPYC).", "r²SCAN relaxation of the glass in the DFT code, 6 runs (99 atoms): 274 to 519 s each on 16 vCPUs (AMD EPYC, Intel Xeon).", "levels of the glass in the DFT code, once with HSE06 and twice with dielectric-dependent PBE0, 6 runs (99 atoms): 221 to 609 s each on 16 vCPUs (AMD EPYC, Intel Xeon).", "melt and quench of the insulator on the channel with PET-MAD, 10 runs (282 atoms): 1,311 to 2,755 s each on 16 vCPUs (AMD EPYC).", "r²SCAN relaxation of the stack in the DFT code, 10 runs (372 atoms): 383 to 1,367 s each on 16 vCPUs (AMD EPYC, Intel Xeon)."]}